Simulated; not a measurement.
{"molecule": "Ti(C5Me5)", "what": "How (pentamethylcyclopentadienyl)titanium ionises, takes up an electron and breaks into ions, in the gas", "formula": "C10H15Ti", "ligands": {"C5Me5": "pentamethylcyclopentadienyl"}, "about": "Each species is calculated as one molecule in vacuum, in its lowest form found. Molecules are chosen to fill series, and some have never been made.", "series": ["The ions of M(C5Me5), in the gas", "The ions of TiX, in the gas", "The ions of Ti(C5Me5)(OMe)ₙ, in the gas", "Ions by the loss of C5Me5 from M(C5Me5), in the gas", "Ions by the loss of X from TiX, in the gas", "Ions by the loss of C5Me5 from Ti(C5Me5)(OMe)ₙ, in the gas"], "method": {"program": "PySCF 2.15.1, with density fitting. Our own code converges most of its orbitals, by direct minimisation, moves the atoms, and does some of its sums in a faster order.", "structures": "Relaxed in ωB97X-D3(BJ) and def2-TZVP (def2-SVP on C and H past 12 atoms), with core potentials beyond Kr, and with diffuse s and p functions for an anion. Differences of its forces gave the harmonic vibrations. Hirshfeld's charges and spins rest on spherical, spin-restricted Hartree–Fock atoms in their ground configurations, with fractional fillings.", "search": "A neutral's shapes, conformers and spins were searched with the learned potential OrbMol-v2, and then with DFT. Each ion was relaxed in its likely spins, first in def2-SVP, from the neutral's structure, from forms that the potential proposed and, with up to 8 atoms, from stretched and bent ones. It's the lowest form that any start reached, even if its bonds changed. Other isomers weren't searched for, and may lie lower.", "energies": "Differences of single points on those structures, with all electrons and scalar relativity (X2C), in x2c-TZVPPall with diffuse s, p and d functions (on H, x2c-TZVPall with a diffuse s). Each electronic state is the lowest found in ωB97X-D3(BJ), and the other methods start from it. Open shells are unrestricted, and so is a singlet where that was found to lower it. The main method is ωB97M-V, whose VV10 term is added after convergence, and B2GP-PLYP is a double hybrid. Each species has the spin that is lowest in ωB97M-V, unless all three other functionals put another lower. PBE0, and r²SCAN more so, tend to spread a hole or an extra electron too widely, which makes such ions too stable. An anion counts only if it holds its electron, in ωB97M-V and at its own structure, since the energy of one that doesn't depends on the basis.", "shared_terms": "Every method's value includes the same spin–orbit shift, from two-component X2C with Boettger's screening, in a split-valence basis, with 30% exact and 70% non-collinear Slater exchange, whose spin part is scaled where a transition metal's spin would otherwise change. In tests that scaling itself lowered a state by up to 0.14 eV (2% of an ionisation energy), and which states had it isn't recorded. The shift can also miss much of a degenerate level's lowering, which matters most in small radicals of heavy metals. Adiabatic values and thresholds are for 0 K, with the same unscaled zero-point energies. Vertical ones have none. An affinity is positive where the anion lies below the neutral.", "neutrals_whose_search_was_refined_in_PBE0-D3(BJ)_in_dft": ["C5Me5"]}, "checks_against_measurements": ["On 24 measured vertical ionisation energies of transition metals' compounds (d⁰ and d¹⁰ halides and oxides, metallocenes and two carbonyls), ωB97M-V is off by a mean of 0.22 eV (2.3%), which passes the limit of 5% that was set beforehand, as do its trends. It had no case like this one, so this counts as unchecked.", "On 23 measured adiabatic ionisation energies of transition metals' compounds (small oxides, carbonyls, Cp compounds and three monofluorides), ωB97M-V is off by a mean of 0.22 eV (2.9%), which passes the limit of 5% that was set beforehand, as do its trends. It had no case like this one, so this counts as unchecked.", "On 36 measured adiabatic electron affinities of transition metals' compounds (mostly oxides and carbonyls, with only two halides), ωB97M-V is off by a mean of 0.20 eV (9.8%), which passes the limit of 12% that was set beforehand, as do its trends. It had no case like this one, so this counts as unchecked.", "On 14 measured vertical detachment energies (two thirds of them of metal halides' closed-shell anions), ωB97M-V is off by a mean of 0.13 eV (2.7%), but that is too few to judge. It gave no value for 1 more. Its mean signed error is -2.0%, and its largest is 0.22 eV. Its differences between related molecules are 17% off, and 5 of the 5 that are clearly not zero have the right sign. The other methods' mean errors are PBE0-D3(BJ) 11.1% on 14, r²SCAN-D4 15.0% on 14, B2GP-PLYP-D3(BJ) 5.4% on 14, CCSD(T) 1.2% on 14.", "On 16 measured thresholds of dissociative ionisation (of halomethanes, three hydrides and three carbonyls), ωB97M-V is off by a mean of 0.25 eV (2.1%), which passes the limit of 3% that was set beforehand, as do its trends. It had no case like this one, so this counts as unchecked.", "Vertical affinities and the other thresholds have no check of their own."], "check_of_the_search": "120 of these molecules, of up to 25 atoms, were drawn at random and calculated again from other starts, with twice the search. Of 63 main-group ones, 59 kept their ionisation energies and adiabatic affinity within 0.05 eV (about 0.5% of an ionisation energy), and in 1 a value changed by over 0.2 eV or only one search found the ion. Of 57 with a transition metal, 54 kept their ionisation energies and adiabatic affinity within 0.05 eV (about 0.5% of an ionisation energy), and in none a value changed by over 0.2 eV or only one search found the ion.", "check_in_a_second_code": "Psi4 1.11 repeated ωB97M-V's single points for 56 small molecules drawn at random, from its own first guess and with no search for the electronic state. Of 99 adiabatic ionisation energies and affinities, 88 agree within 0.02 eV (about 0.2% of an ionisation energy, or 1% of an affinity), and 9 differ by over 0.1 eV. In 8 of those Psi4's total energies are the higher, as they would be if it stopped in a higher state. The median difference is 0.3 meV. ", "doubts": ["Some of these results are doubtful; see the notes after them."], "ionisation": {"vertical_ionisation_energy": {"eV": {"ωB97M-V": 5.12, "PBE0-D3(BJ)": 5.18, "r²SCAN-D4": 5.16, "B2GP-PLYP-D3(BJ)": 5.22}, "agreement": "They agree on its sign, and span 0.10 eV (2% of ωB97M-V's).", "of_which_eV": {"spin–orbit": 0.0}}, "adiabatic_ionisation_energy": {"eV": {"ωB97M-V": 5.07, "PBE0-D3(BJ)": 5.11, "r²SCAN-D4": 5.11, "B2GP-PLYP-D3(BJ)": 5.17}, "agreement": "They agree on its sign, and span 0.10 eV (2% of ωB97M-V's).", "of_which_eV": {"zero-point": 0.01, "spin–orbit": 0.0}}, "the_ion's_relaxation_from_the_neutral's_structure_in_ωB97M-V_eV": -0.06, "the_orbital_that_is_emptied_in_ωB97M-V": {"percent_on": {"Ti 4s": 80, "Ti 3d": 5, "beyond the free atoms' filled and partly filled shells": 10}, "rms_radius_Å": 2.0, "without_that_electron_it_is_a": "triplet"}}, "attachment": {"vertical_electron_affinity": {"eV": {"ωB97M-V": 0.47, "PBE0-D3(BJ)": 0.29, "r²SCAN-D4": 0.29, "B2GP-PLYP-D3(BJ)": 0.35}, "agreement": "They agree on its sign, and span 0.18 eV (38% of ωB97M-V's).", "of_which_eV": {"spin–orbit": 0.0}}, "adiabatic_electron_affinity": {"eV": {"ωB97M-V": 0.56, "PBE0-D3(BJ)": 0.34, "r²SCAN-D4": 0.32, "B2GP-PLYP-D3(BJ)": 0.45}, "agreement": "They agree on its sign, and span 0.24 eV (43% of ωB97M-V's).", "of_which_eV": {"zero-point": 0.03, "spin–orbit": 0.0}}, "anion's_vertical_detachment_energy": {"eV": {"ωB97M-V": 0.56, "PBE0-D3(BJ)": 0.36, "r²SCAN-D4": 0.33, "B2GP-PLYP-D3(BJ)": 0.45}, "agreement": "They agree on its sign, and span 0.23 eV (41% of ωB97M-V's).", "of_which_eV": {"spin–orbit": 0.0}}, "the_ion's_relaxation_from_the_neutral's_structure_in_ωB97M-V_eV": -0.06, "the_extra_electron's_orbital_in_the_relaxed_anion_in_ωB97M-V": {"percent_on": {"Ti 4s": 75, "beyond the free atoms' filled and partly filled shells": 17}, "rms_radius_Å": 3.0, "without_that_electron_it_is_a": "quartet"}}, "breaking": {"a_threshold_is": "The least energy that an electron has to bring, for two parts at rest in their lowest forms. An ion can appear later than that, since no barrier or rate of breaking is calculated, and attachment happens only at the molecule's resonances, which aren't calculated either. A negative threshold means that the step gives out energy. To break a bond into neutrals or an ion pair, an electron usually has to excite the molecule first, which can take several eV more than the energy given. Only the breaks that are listed were calculated, and another, such as one within a ligand or the loss of H2 or HX, may need less.", "breaks": [{"parts": [{"species": "Ti", "name": "titanium atom", "spins": {"Ti": "triplet", "Ti⁺": "quartet", "Ti⁻": "quartet"}, "in_ωB97M-V_eV": {"adiabatic ionisation energy": 6.6, "adiabatic electron affinity": 0.06}}, {"species": "C5Me5", "name": "pentamethylcyclopentadienyl radical", "spins": {"C5Me5": "doublet", "C5Me5⁺": "triplet", "C5Me5⁻": "singlet"}, "in_ωB97M-V_eV": {"adiabatic ionisation energy": 6.84, "adiabatic electron affinity": 1.26}}], "thresholds": [{"bond dissociation energy at 0 K": "Ti(C5Me5) → Ti + C5Me5", "eV": {"ωB97M-V": 3.14, "PBE0-D3(BJ)": 3.56, "r²SCAN-D4": 3.83, "B2GP-PLYP-D3(BJ)": 3.32}, "agreement": "They agree on its sign, and span 0.69 eV (22% of ωB97M-V's).", "of_which_eV": {"zero-point": -0.1, "spin–orbit": 0.0}}, {"dissociative ionisation": "e⁻ + Ti(C5Me5) → Ti⁺ + C5Me5 + 2 e⁻", "eV": {"ωB97M-V": 9.74, "PBE0-D3(BJ)": 9.97, "r²SCAN-D4": 9.94, "B2GP-PLYP-D3(BJ)": 10.13}, "agreement": "They agree on its sign, and span 0.39 eV (4% of ωB97M-V's).", "of_which_eV": {"zero-point": -0.1, "spin–orbit": 0.0}, "dissociation_energy_of_Ti(C5Me5)⁺_into_these_in_ωB97M-V_eV": 4.67}, {"dissociative ionisation": "e⁻ + Ti(C5Me5) → Ti + C5Me5⁺ + 2 e⁻", "eV": {"ωB97M-V": 9.98, "PBE0-D3(BJ)": 10.26, "r²SCAN-D4": 10.43, "B2GP-PLYP-D3(BJ)": 10.03}, "agreement": "They agree on its sign, and span 0.45 eV (5% of ωB97M-V's).", "of_which_eV": {"zero-point": -0.08, "spin–orbit": 0.0}, "dissociation_energy_of_Ti(C5Me5)⁺_into_these_in_ωB97M-V_eV": 4.91}, {"dissociative attachment": "e⁻ + Ti(C5Me5) → Ti⁻ + C5Me5", "eV": {"ωB97M-V": 3.08, "PBE0-D3(BJ)": 3.17, "r²SCAN-D4": 3.0, "B2GP-PLYP-D3(BJ)": 3.43}, "agreement": "They agree on its sign, and span 0.43 eV (14% of ωB97M-V's).", "of_which_eV": {"zero-point": -0.1, "spin–orbit": 0.0}, "dissociation_energy_of_Ti(C5Me5)⁻_into_these_in_ωB97M-V_eV": 3.64}, {"dissociative attachment": "e⁻ + Ti(C5Me5) → Ti + C5Me5⁻", "eV": {"ωB97M-V": 1.87, "PBE0-D3(BJ)": 2.36, "r²SCAN-D4": 2.67, "B2GP-PLYP-D3(BJ)": 2.0}, "agreement": "They agree on its sign, and span 0.80 eV (43% of ωB97M-V's).", "of_which_eV": {"zero-point": -0.14, "spin–orbit": 0.0}, "dissociation_energy_of_Ti(C5Me5)⁻_into_these_in_ωB97M-V_eV": 2.44}, {"ion pair": "e⁻ + Ti(C5Me5) → Ti⁺ + C5Me5⁻ + e⁻", "eV": {"ωB97M-V": 8.48, "PBE0-D3(BJ)": 8.78, "r²SCAN-D4": 8.78, "B2GP-PLYP-D3(BJ)": 8.82}, "agreement": "They agree on its sign, and span 0.34 eV (4% of ωB97M-V's).", "of_which_eV": {"zero-point": -0.14, "spin–orbit": 0.0}}]}], "notes": ["In ωB97M-V the lowest dissociative ionisation here is e⁻ + Ti(C5Me5) → Ti⁺ + C5Me5 + 2 e⁻, at 9.74 eV. Another is lower in B2GP-PLYP-D3(BJ).", "In ωB97M-V the lowest dissociative attachment here is e⁻ + Ti(C5Me5) → Ti + C5Me5⁻, at 1.87 eV. It's the lowest in the other methods too."]}, "structures": [{"species": "Ti(C5Me5)", "spin": "quartet", "⟨S²⟩_in_ωB97M-V": 3.76, "spins_relaxed": ["doublet", "quartet"], "electronic_energies_of_other_low_spins_over_this_one_eV": {"doublet": {"ωB97M-V": 0.03, "PBE0-D3(BJ)": 0.21, "r²SCAN-D4": 0.24, "B2GP-PLYP-D3(BJ)": 0.16, "note": "This is a mixture of spins (⟨S²⟩ is 1.58 in ωB97M-V), so the pure doublet's gap may differ much."}}, "starts_relaxed": {"by the learned potential": 30, "by DFT": 2}, "in_ωB97X-D3(BJ)": {"parts": [{"part": "Ti", "count": 1, "Hirshfeld_charge_e": 0.05, "Hirshfeld_spin": 2.79}, {"part": "C5Me5", "count": 1, "distances_Å": {"Ti–C": [2.318, 2.334, 2.345, 2.372, 2.379]}, "Hirshfeld_charge_e": -0.05, "Hirshfeld_spin": 0.21}], "zero_point_energy_eV": 6.056, "atoms_Å": "Ti 0.000 0.000 0.000; C -1.221 3.189 0.437; C -0.467 2.063 1.090; C -1.035 1.020 1.875; C -2.493 0.853 2.204; C 0.025 0.178 2.327; C -0.113 -1.005 3.245; C 1.253 0.706 1.819; C 2.631 0.184 2.122; C 0.945 1.871 1.052; C 1.944 2.776 0.383; H -2.247 2.892 0.173; H -1.293 4.059 1.112; H -0.726 3.530 -0.485; H -2.763 -0.207 2.330; H -2.746 1.369 3.146; H -3.138 1.270 1.417; H -0.014 -0.700 4.301; H -1.093 -1.494 3.135; H 0.660 -1.764 3.051; H 3.036 0.645 3.040; H 2.630 -0.905 2.277; H 3.338 0.402 1.307; H 2.301 3.554 1.079; H 2.827 2.219 0.035; H 1.510 3.289 -0.488"}}, {"species": "Ti(C5Me5)⁺", "spin": "triplet", "⟨S²⟩_in_ωB97M-V": 2.01, "spins_relaxed": ["singlet", "triplet", "quintet"], "electronic_energies_of_other_low_spins_over_this_one_eV": {"singlet": {"ωB97M-V": 0.36, "PBE0-D3(BJ)": 0.36, "r²SCAN-D4": 0.4, "B2GP-PLYP-D3(BJ)": 0.38, "note": "This is a mixture of spins (⟨S²⟩ is 0.98 in ωB97M-V), so the pure singlet's gap may differ much. It's probably about twice as large."}}, "starts_relaxed": {"by the learned potential": 32, "by DFT": 5}, "in_ωB97X-D3(BJ)": {"parts": [{"part": "Ti", "count": 1, "Hirshfeld_charge_e": 0.73, "Hirshfeld_spin": 1.87}, {"part": "C5Me5", "count": 1, "distances_Å": {"Ti–C": [2.241, 2.259, 2.264, 2.296, 2.299]}, "Hirshfeld_charge_e": 0.27, "Hirshfeld_spin": 0.13}], "zero_point_energy_eV": 6.071, "atoms_Å": "Ti 0.000 0.000 0.000; C 2.188 -2.577 0.215; C 0.873 -2.013 0.677; C -0.401 -2.262 0.084; C -0.664 -3.133 -1.113; C -1.392 -1.571 0.849; C -2.878 -1.616 0.622; C -0.727 -0.892 1.923; C -1.394 -0.126 3.033; C 0.677 -1.167 1.813; C 1.741 -0.718 2.778; H 2.389 -3.533 0.726; H 2.195 -2.780 -0.865; H 3.029 -1.906 0.445; H -1.546 -2.802 -1.681; H 0.195 -3.163 -1.799; H -0.858 -4.169 -0.791; H -3.324 -2.444 1.198; H -3.130 -1.785 -0.435; H -3.376 -0.692 0.950; H -0.742 0.660 3.442; H -2.332 0.344 2.706; H -1.644 -0.804 3.865; H 1.504 0.255 3.232; H 2.728 -0.642 2.298; H 1.835 -1.444 3.602"}}, {"species": "Ti(C5Me5)⁻", "spin": "triplet", "⟨S²⟩_in_ωB97M-V": 2.02, "spins_relaxed": ["singlet", "triplet", "quintet"], "electronic_energies_of_other_low_spins_over_this_one_eV": {"singlet": {"ωB97M-V": 0.37, "PBE0-D3(BJ)": 0.33, "r²SCAN-D4": 0.23, "B2GP-PLYP-D3(BJ)": 0.42, "note": "This is a mixture of spins (⟨S²⟩ is 0.92 in ωB97M-V), so the pure singlet's gap may differ much. It's probably about twice as large."}, "quintet": {"ωB97M-V": 0.52, "PBE0-D3(BJ)": 0.09, "r²SCAN-D4": -0.09, "B2GP-PLYP-D3(BJ)": 0.41}}, "starts_relaxed": {"by the learned potential": 32, "by DFT": 5}, "in_ωB97X-D3(BJ)": {"parts": [{"part": "Ti", "count": 1, "Hirshfeld_charge_e": -0.46, "Hirshfeld_spin": 1.92}, {"part": "C5Me5", "count": 1, "distances_Å": {"Ti–C": [2.386, 2.407, 2.41, 2.447, 2.449]}, "Hirshfeld_charge_e": -0.54, "Hirshfeld_spin": 0.09}], "zero_point_energy_eV": 6.024, "atoms_Å": "Ti 0.000 0.000 0.000; C -1.200 3.186 0.548; C -0.450 2.047 1.183; C -1.014 1.013 1.983; C -2.475 0.849 2.305; C 0.044 0.183 2.442; C -0.095 -1.019 3.336; C 1.267 0.700 1.927; C 2.645 0.167 2.212; C 0.963 1.856 1.149; C 1.963 2.767 0.491; H -2.236 2.901 0.311; H -1.239 4.069 1.215; H -0.728 3.502 -0.395; H -2.725 -0.203 2.509; H -2.763 1.442 3.193; H -3.109 1.175 1.466; H 0.018 -0.746 4.402; H -1.078 -1.497 3.215; H 0.665 -1.781 3.104; H 3.099 0.666 3.088; H 2.622 -0.914 2.416; H 3.319 0.319 1.354; H 2.293 3.570 1.178; H 2.859 2.214 0.169; H 1.541 3.247 -0.405"}}], "notes_on_the_results": {"doubts": ["ωB97M-V lies 0.30 eV outside the other functionals' range for e⁻ + Ti(C5Me5) → Ti⁺ + C5Me5⁻ + e⁻, so the main value is unsure. In smaller compounds of transition metals where it did so, CCSD(T) usually lay towards the others.", "The doublet of Ti(C5Me5) lies too close to its quartet to be sure of its spin.", "The methods disagree on the spin of Ti(C5Me5)⁻: the quintet is lower in r²SCAN-D4, by up to 0.09 eV. The relaxed Ti(C5Me5)⁻ is taken as the triplet in every method.", "The methods disagree on the spin of Ti: the quintet is lower in r²SCAN-D4, by up to 0.37 eV. The relaxed Ti is taken as the triplet in every method.", "In the reference determinant of B2GP-PLYP-D3(BJ), Ti(C5Me5)⁻ at the neutral's structure is a mixture of spins (⟨S²⟩ is 2.18, against 2.00 for a pure triplet), which makes B2GP-PLYP-D3(BJ) less sure."]}, "run_times": ["search over shapes, conformers and spins, with the learned potential OrbMol-v2 (26 atoms): 98 s on 4 vCPUs (AMD EPYC).", "ωB97X-D3(BJ) relaxations of a neutral species, with its vibrations, and its single points in four functionals and with spin–orbit coupling, and its ions at that structure, its Hartree–Fock orbitals and its dipole in small fields, in PySCF (26 atoms): 4,125 s on 16 vCPUs (AMD EPYC).", "search over the ions' shapes, conformers and spins, with the learned potential OrbMol-v2, 2 runs (25 to 26 atoms): 143 to 185 s each on 4 vCPUs (AMD EPYC).", "ωB97X-D3(BJ) relaxations of a cation, with its vibrations, and its single points in four functionals and with spin–orbit coupling, in PySCF (26 atoms): 1,718 s on 16 vCPUs (AMD EPYC).", "ωB97X-D3(BJ) relaxations of an anion, with its vibrations, and its single points in four functionals and with spin–orbit coupling, in PySCF (26 atoms): 5,077 s on 16 vCPUs (AMD EPYC).", "ωB97X-D3(BJ) relaxations of a neutral species, with its vibrations, and its single points in four functionals and with spin–orbit coupling, and its ions at that structure, its Hartree–Fock orbitals and its dipole in small fields, in PySCF (1 atoms): 88 s on 4 vCPUs (AMD EPYC).", "ωB97X-D3(BJ) relaxations of a cation, with its vibrations, and its single points in four functionals and with spin–orbit coupling, in PySCF (1 atoms): 30 s on 4 vCPUs (AMD EPYC).", "ωB97X-D3(BJ) relaxations of an anion, with its vibrations, and its single points in four functionals and with spin–orbit coupling, in PySCF (1 atoms): 57 s on 4 vCPUs (AMD EPYC).", "ωB97X-D3(BJ) relaxations of a neutral species, with its vibrations, and its single points in four functionals and with spin–orbit coupling, and its ions at that structure, its Hartree–Fock orbitals and its dipole in small fields, in PySCF (25 atoms): 2,127 s on 8 vCPUs (AMD EPYC).", "ωB97X-D3(BJ) relaxations of a cation, with its vibrations, and its single points in four functionals and with spin–orbit coupling, in PySCF (25 atoms): 1,708 s on 8 vCPUs (AMD EPYC).", "ωB97X-D3(BJ) relaxations of an anion, with its vibrations, and its single points in four functionals and with spin–orbit coupling, in PySCF (25 atoms): 1,566 s on 8 vCPUs (AMD EPYC)."]}